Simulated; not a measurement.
{"formula": "CaCo3(P2O7)2", "space_group": "P2_1/c", "property": "dielectric response", "method": {"name": "r²SCAN+U (U = 2.3 eV on Co) finite displacements for the vibrations and the Born charges, by forces and Berry phases, and HSE06 perturbation theory for the electronic permittivity, at 0 K, in its magnetic order", "program": "dft", "known_error": "In our tests of this method on magnetic insulators in which HSE06 gave a value, most of them with a U, the electronic permittivity was typically 5% from the measured one (12 crystals, whose mean errors reached 10%), and the static one typically 7% (15, many measured at room temperature, whose mean errors reached 21%)."}, "notes": ["Perturbation theory here doesn't take r²SCAN with spin, so the electronic permittivity is HSE06's, on the same structure.", "The indices and the reflectance, at normal incidence, hold well below the gap and above the vibrations, and the polarisability is by Clausius and Mossotti's relation. A single permittivity is a mean over directions, and the single index and the reflectance follow from the mean electronic permittivity. The principal indices are listed lowest first, and the birefringence is their spread.", "Tensors have x along a and y in the plane of a and b, and a Born tensor is that of the atom at its site's listed position, with a row for each direction of the field. An element's sites are numbered in the structure's order.", "The listed frequencies are harmonic, at Γ and transverse, with each degenerate set given once. Stability away from Γ wasn't calculated.", "The remaining notes are on the crystal's structure and ground state.", "In our tests on oxides, the gap in r²SCAN with a U missed measured ones by 0.5 eV on average, and was about as often too wide as too narrow.", "r²SCAN+U can choose the wrong magnetic order, or give one to a crystal that really has none."], "structure": {"cell": {"a": 7.375, "b": 7.649, "c": 9.469, "beta": 111.85}, "sites": [["Ca", "2a", 0, 0, 0], ["Co", "2b", 0.5, 0, 0], ["Co", "4e", 0.3128, 0.1275, 0.4743], ["P", "4e", 0.0969, 0.0655, 0.7041], ["P", "4e", 0.3796, 0.7044, 0.1917], ["O", "4e", 0.1074, 0.5238, 0.804], ["O", "4e", 0.1194, 0.1925, 0.5893], ["O", "4e", 0.1743, 0.6219, 0.1759], ["O", "4e", 0.2236, 0.118, 0.8692], ["O", "4e", 0.3289, 0.6226, 0.6078], ["O", "4e", 0.4711, 0.5789, 0.1128], ["O", "4e", 0.4912, 0.713, 0.3629]], "relaxed_in": "r²SCAN+U (U = 2.3 eV on Co)", "starting_structure": "a calculated one from the Materials Project"}, "values": {"static_permittivity": 8.26, "electronic_permittivity": 2.91, "ionic_permittivity": 5.35, "refractive_index": 1.71, "principal_refractive_indices": [1.695, 1.7, 1.72], "birefringence": 0.025, "reflectance_below_the_gap": 0.068, "electronic_polarisability_Å3_per_formula_unit": 23.0, "static_permittivity_tensor": [[7.69, 0, 0.1], [0, 7.98, 0], [0.1, 0, 9.11]], "electronic_permittivity_tensor": [[2.9, 0, -0.02], [0, 2.87, 0], [-0.02, 0, 2.95]], "born_charges_e": [{"site": "Ca", "mean": 2.6, "tensor": [[2.64, 0.03, -0.13], [-0.14, 2.59, -0.09], [0.04, -0.04, 2.55]]}, {"site": "Co1", "mean": 2.27, "tensor": [[2.22, 0, -0.15], [0.33, 2.26, -0.07], [-0.17, 0.16, 2.34]]}, {"site": "Co2", "mean": 2.37, "tensor": [[2.49, 0.08, 0.19], [0.04, 2.29, 0.04], [0.06, 0.13, 2.33]]}, {"site": "P1", "mean": 3.54, "tensor": [[3.62, -0.26, -0.09], [0.28, 3.3, 0.12], [0.16, 0.01, 3.7]]}, {"site": "P2", "mean": 3.71, "tensor": [[3.42, -0.05, -0.15], [0.23, 3.71, -0.06], [-0.26, -0.04, 3.99]]}, {"site": "O1", "mean": -1.64, "tensor": [[-2.19, 0.43, -0.2], [0.34, -1.21, 0.21], [-0.32, 0.26, -1.53]]}, {"site": "O2", "mean": -1.63, "tensor": [[-1.53, -0.03, 0.35], [-0.25, -1.62, 0.47], [0.43, 0.44, -1.73]]}, {"site": "O3", "mean": -1.84, "tensor": [[-2.28, -1.06, 0.05], [-1.02, -2.13, 0.09], [0.02, 0.11, -1.1]]}, {"site": "O4", "mean": -1.78, "tensor": [[-1.49, 0.01, -0.29], [-0.14, -1.49, -0.42], [-0.46, -0.31, -2.36]]}, {"site": "O5", "mean": -1.72, "tensor": [[-1.5, 0.08, 0.09], [0.07, -2.09, -0.72], [0.08, -0.61, -1.55]]}, {"site": "O6", "mean": -1.7, "tensor": [[-1.87, 0.26, 0.45], [0.12, -1.7, -0.43], [0.49, -0.49, -1.53]]}, {"site": "O7", "mean": -1.74, "tensor": [[-1.09, -0.17, -0.27], [-0.22, -1.48, -0.11], [-0.12, 0.08, -2.65]]}], "infrared_active_frequencies_cm-1": [94, 99, 111, 120, 127, 131, 137, 146, 147, 148, 155, 163, 167, 174, 185, 186, 199, 205, 209, 216, 217, 218, 237, 238, 244, 250, 254, 264, 267, 286, 291, 292, 304, 364, 380, 382, 396, 399, 409, 453, 470, 474, 492, 517, 525, 533, 537, 551, 563, 567, 579, 600, 623, 730, 744, 935, 941, 1000, 1002, 1038, 1042, 1062, 1067, 1086, 1088, 1109, 1118, 1165, 1175], "permittivity_that_each_adds": [0.06, 0.48, 0.18, 0.04, 0.02, 0.03, 0.41, 0.0, 0.12, 0.08, 0.07, 0.03, 0.13, 0.13, 0.16, 0.01, 0.06, 0.29, 0.03, 0.11, 0.02, 0.03, 0.2, 0.02, 0.08, 0.47, 0.35, 0.01, 0.3, 0.01, 0.01, 0.1, 0.07, 0.01, 0.0, 0.0, 0.0, 0.0, 0.01, 0.04, 0.01, 0.01, 0.01, 0.02, 0.0, 0.03, 0.01, 0.13, 0.08, 0.13, 0.03, 0.01, 0.01, 0.01, 0.01, 0.06, 0.08, 0.12, 0.0, 0.01, 0.02, 0.02, 0.01, 0.06, 0.1, 0.02, 0.03, 0.02, 0.06], "other_optical_frequencies_cm-1": [94, 131, 132, 138, 146, 153, 166, 168, 179, 184, 192, 202, 211, 213, 227, 237, 238, 243, 248, 249, 263, 264, 281, 295, 365, 368, 370, 373, 383, 410, 454, 465, 469, 486, 511, 513, 528, 537, 550, 557, 580, 584, 609, 620, 730, 743, 925, 927, 1026, 1034, 1039, 1044, 1051, 1062, 1088, 1125, 1132, 1139, 1167, 1211], "highest_polar_longitudinal_frequency_cm-1": 1234}, "ground_state": {"method": "r²SCAN+U", "program": "dft", "energy_above_hull_meV_per_atom": 0, "magnetic_order": "antiferromagnetic"}, "notes_on_the_results": {"notes": ["Of the 5.35 that the ions add to the mean permittivity, 0.48 comes from the vibration at 99 cm⁻¹ (kinetic energy 54% Ca, 29% O and 14% Co) and 0.47 from that at 250 cm⁻¹ (66% Co and 25% O). The polar vibrations' mean frequency, weighted by what each adds and taken over inverse squares, is 182 cm⁻¹.", "The lowest optical vibration's kinetic energy is 43% Ca, 23% O, 20% Co and 14% P, and the highest one's 57% O and 43% P.", "The structure's symmetry forbids piezoelectricity.", "For comparison, the crystal was relaxed again and calculated wholly in PBEsol, with a U of 3.32 eV on Co. Its volume there is 0.6% smaller. Its gap on the k-mesh is then 2.91 eV. That gives a mean electronic permittivity of 3.31 and a static one of 9.46, with the lowest vibration at 88 cm⁻¹. That relaxation, and any run in PBEsol with phonons or Berry phases, count in this record's times, but not in its values."]}, "run_times": {"this_property": ["r²SCAN+U finite-difference Γ-point phonons with their ground state (44 atoms, 3×3×3 k-mesh, spin-polarised): 73 min on 16 vCPUs (AMD EPYC).", "r²SCAN+U single point with Berry-phase polarisation, 67 runs (44 atoms, 3×3×3 k-mesh, spin-polarised): 3.5 to 7.3 min each on 16 vCPUs (AMD EPYC), summing to 5.8 h.", "HSE06 single point (44 atoms, 6 k-points, spin-polarised): 16 min on 16 vCPUs (AMD EPYC).", "HSE06 DFPT permittivity and Born charges with their ground state (44 atoms, 6 k-points, spin-polarised): 45 min on 32 vCPUs (AMD EPYC).", "PBEsol+U single point, 3 runs (44 atoms, spin-polarised): from 21 s (3×3×3 k-mesh) to 76 s (80 k-points) on 16 vCPUs (AMD EPYC), summing to 2.1 min.", "PBEsol+U search for the lowest filling of the orbitals (44 atoms, 6 k-points, spin-polarised, light settings): 3.3 min on 4 vCPUs (AMD EPYC).", "PBEsol+U relaxation (44 atoms, 3×3×3 k-mesh, spin-polarised, 6 steps): 38 s on 16 vCPUs (AMD EPYC).", "PBEsol+U single point with band energies, 2 runs (44 atoms, 80 k-points, spin-polarised): 98 s (bands at 59 k-points) and 2.5 min (bands at 117 k-points) on 16 vCPUs (AMD EPYC).", "PBEsol+U DFPT Γ-point phonons, permittivity and Born charges with their ground state (44 atoms, 30 k-points, 48-point k-mesh for the field's response in a reduced basis, spin-polarised): 6.1 h on 16 vCPUs (AMD EPYC).", "Together these used 241 vCPU-hours."]}}